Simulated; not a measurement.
{"formula": "Ti4CuGe3", "space_group": "I4/mcm", "property": "electric field gradients and quadrupole couplings", "method": {"name": "r²SCAN", "program": "dft", "known_error": "In our tests on 74 crystals, none a known magnet or with a U, 83 quadrupole couplings lay typically 10% from the measured ones, but small ones can be far off, and in four salts with nearly degenerate d orbitals Fe's Mössbauer splittings were mostly 1.6 to 3 times too large."}, "notes": ["The gradients are for atoms at rest. Vzz is the tensor's principal value of largest size. A coupling is the size of eQVzz/h, for the isotope's tabulated quadrupole moment Q (Stone, IAEA, INDC(NDS)-0833, 2021). A site's number counts its element's sites in the structure's order.", "The gradients are those of the magnetic state, whose order, uneven filling of the orbitals or slight distortion can give a site a gradient or an asymmetry that the structure's symmetry forbids. Where it makes a site's atoms differ, the largest is given. An NQR line leaves out the hyperfine field of that order, which would split it."], "caution": "Some of these results are doubtful; see the notes after them.", "values": {"sites": {"Ti": {"Vzz_1e21_V_per_m2": -1.91, "asymmetry": 0.61, "isotope": "49Ti", "quadrupole_coupling_size_MHz": 11.4, "highest_NQR_line_MHz": 2.35}, "Cu": {"Vzz_1e21_V_per_m2": -2.07, "asymmetry": 0.0, "Vzz_axis": "along c (towards a neighbouring Cu)", "isotope": "63Cu", "quadrupole_coupling_size_MHz": 11.0, "highest_NQR_line_MHz": 5.51}, "Ge1": {"Vzz_1e21_V_per_m2": 10.9, "asymmetry": 0.0, "isotope": "73Ge", "quadrupole_coupling_size_MHz": 51.6, "highest_NQR_line_MHz": 8.61}, "Ge2": {"Vzz_1e21_V_per_m2": -5.69, "asymmetry": 0.44, "isotope": "73Ge", "quadrupole_coupling_size_MHz": 26.9, "highest_NQR_line_MHz": 4.42}}}, "structure": {"cell": {"a": 9.916, "c": 4.964}, "sites": [["Ti", "16k", 0.0822, 0.2195, 0], ["Cu", "4b", 0, 0.5, 0.25], ["Ge", "4a", 0, 0, 0.25], ["Ge", "8h", 0.1553, 0.6553, 0]], "relaxed_in": "r²SCAN", "starting_structure": "a calculated one from the Alexandria database"}, "ground_state": {"method": "r²SCAN", "program": "dft", "energy_above_hull_meV_per_atom": 60, "magnetic_order": "ferromagnetic", "kind_of_order_is_decided_in_this_method": false}, "notes_on_the_results": {"notes": ["By Löwdin's projections, Cu's d orbitals hold 9.70 electrons, and dxy + dx²−y² − (dxz + dyz)/2 − dz² is −0.03, with z along the axis of Vzz. These counts move charge from anions to cations, so they compare only between sites with like neighbours, and to about 0.03 electron. A positive imbalance makes Vzz more positive, but uneven p orbitals, which aren't counted, often outweigh it.", "At Ti, Ge1 and Ge2, a coarser mesh of k-points may change the gradient by up to a quarter, or by 0.04 × 10²¹ V/m² where it is small.", "The remaining notes are on the crystal's structure and ground state.", "The magnetic order is undecided, since the lowest states are too close to rank with confidence. DFT often gives a metal weak moments that the real one lacks, so this one's may not be real."]}, "run_times": {"this_property": ["r²SCAN single point with electric field gradients, 2 runs (16 atoms, spin-polarised): 52 s (360 k-points) and 94 s (1,029 k-points) on 16 vCPUs (Intel Xeon).", "r²SCAN single point (16 atoms, 360 k-points, spin-polarised): 69 s on 16 vCPUs (Intel Xeon).", "Together these used 57 vCPU-minutes."]}}